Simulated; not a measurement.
{"formula": "SmYbSe3", "space_group": "Cmcm", "property": "band gap", "method": {"name": "HSE06, without phonons or spin–orbit coupling", "program": "our DFT code", "known_error": "We have no test on such magnets, and in our tests on 44 magnetic insulators of 3d metals HSE06 missed the measured gap by 0.7 eV on average."}, "notes": ["Whether the gap is direct is judged in the zone of the magnetic cell, which is twice as large as the crystal's primitive cell and folds its bands.", "Real 4f levels can lie within the gap, and absorb light below it.", "HSE06 with spin–orbit coupling isn't set up here for magnets.", "Spin–orbit coupling, which is left out, splits a partly filled f shell, and may change this gap markedly.", "The remaining notes are on the crystal's structure and ground state.", "Sm is calculated as trivalent, with its 4f electrons held in the core, so their moment and levels are left out. Its PAW file is pslibrary's, regenerated with an added f projector that was set by agreement with VASP.", "r²SCAN binds trivalent Yb too weakly, by about 0.6 eV for each Yb atom beyond its usual error, and divalent YbCl₂ by 0.4, in our tests against measurement. It also puts Yb's filled 4f levels too high, which narrows the gap of a compound of divalent Yb or closes it.", "The ground state's values with spin–orbit coupling are our DFT code's without it, plus the changes that VASP finds in r²SCAN, since our DFT code can't add it with our PAW files that hold 4f electrons in the core.", "r²SCAN+rVV10 can give a metal moments that are too large, or that the real one lacks, and can choose the wrong order."], "caution": "The crystal's structure or ground state is in some doubt; see the notes after the results.", "values": {"band_gap_eV": 1.01, "gap_type": "indirect", "least_direct_gap_eV": 1.12, "band_gap_with_spin_orbit_eV": null, "sizes_of_the_largest_moments_within_atomic_spheres_μB": {"Yb": 0.95}}, "structure": {"cell": {"a": 3.988, "b": 13.066, "c": 9.853}, "sites": [["Sm", "4c", 0, 0.251, 0.25], ["Yb", "4a", 0, 0, 0], ["Se", "4c", 0, 0.9097, 0.25], ["Se", "8f", 0, 0.3541, 0.5676]], "relaxed_in": "r²SCAN+rVV10", "starting_structure": "a measured one from the Crystallography Open Database"}, "ground_state": {"method": "r²SCAN+rVV10", "program": "our DFT code", "energy_above_hull_meV_per_atom": 41, "band_gap_eV": 0.0, "band_gap_with_spin_orbit_eV": 0.0, "magnetic_order_without_the_4f_moments_of_Sm": "antiferromagnetic"}, "notes_on_the_results": {"notes": ["The structure was relaxed as a metal's, since r²SCAN+rVV10 leaves it no gap.", "The remaining notes are on the crystal's structure and ground state.", "One compound that might be among its lowest competing phases, Sm₄Yb₁₁Se₂₂ (from the Materials Project, space group C2/m, with 37 atoms in its primitive cell), went uncalculated, so the energy above the hull may be too low.", "With an open 4f shell on Yb, the crystal may really have a gap: in our tests r²SCAN left none in NaYbS₂, to which HSE06 gave 2.2 eV.", "Spin–orbit coupling takes the ground state's density of states at the Fermi level from 0.33 to 0.49 per eV per atom."]}, "run_times": {"this_property": ["Our DFT code, HSE06 single point with band energies, 2 runs (20 atoms, 36 k-points, spin-polarised): 75 min (bands at 7 k-points) and 99 min (bands at 8 k-points) on 32 vCPUs (AMD EPYC)."]}}